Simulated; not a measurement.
{"formula": "KAs4O6(N3)", "space_group": "P6/mmm", "property": "Seebeck coefficient against doping and temperature", "of": {"carriers": "holes"}, "method": {"name": "Boltzmann equation at a constant relaxation time, on r²SCAN's bands with spin–orbit coupling", "program": "The DFT code and BoltzTraP2 26.3.1", "known_error": "In our only tests with gaps over 1 eV in r²SCAN, on three oxides and TiCoSb, whose gaps reach 2.2 eV, it fell short of all 14 measured coefficients, typically by a third. Our checks add no k-points between the lines that a note describes, so a value can occasionally be off by several times what they show, above all where many bands cross near an edge, as in a supercell."}, "notes": ["Each mass is that of one parabolic band with as many holes and the same conductivity or Seebeck coefficient.", "The values without an axis are for grains of all orientations side by side.", "While one sign of carrier conducts, the coefficient depends on how the relaxation time changes with energy, and not on its length. The second set of values has scattering in proportion to the density of states, which in doped crystals missed measurements by more, nearly always falling short, and sometimes had the wrong sign.", "The highest power factor is sought among the dopings of 10¹⁷ to 10²¹ per cm³ that give the coefficient the carriers' own sign, and leave the Fermi level within 0.5 eV of the gap.", "Doping only moves the Fermi level in the static crystal's bands, which is crude at 10²¹ per cm³. Phonon drag and polarons are left out, and whether the crystal can be so doped or so heated isn't calculated.", "The remaining notes are on the crystal's structure and ground state.", "r²SCAN makes azides too stable beside N₂. So an azide can seem stable though the real one would release energy by giving off N₂.", "The gap in r²SCAN is typically 20 to 30% too narrow, by our tests."], "structure": {"cell": {"a": 5.237, "c": 9.551}, "sites": [["K", "1a", 0, 0, 0], ["As", "4h", "1/3", "2/3", 0.2714], ["O", "6i", 0.5, 0, 0.1698], ["N", "1b", 0, 0, 0.5], ["N", "2e", 0, 0, 0.3767]], "relaxed_in": "r²SCAN", "starting_structure": "a measured one from the Crystallography Open Database"}, "values": {"net_doping_per_cm3": [1e+18, 1e+19, 1e+20, 1e+21], "seebeck_coefficient_microvolt_per_K": {"300 K": [696, 498, 301, 114], "600 K": [752, 553, 355, 155], "900 K": [774, 576, 377, 175]}, "seebeck_coefficient_with_scattering_by_density_of_states_microvolt_per_K": {"300 K": [652, 454, 260, 90], "600 K": [741, 542, 345, 160], "900 K": [786, 588, 390, 198]}, "seebeck_coefficient_by_axis_microvolt_per_K": {"a": {"300 K": [700, 502, 305, 116], "600 K": [754, 555, 357, 156], "900 K": [776, 577, 379, 177]}, "c": {"300 K": [654, 456, 260, 88], "600 K": [725, 527, 329, 135], "900 K": [752, 554, 355, 155]}}, "conductivity_over_relaxation_time_1e18_per_ohm_m_s": {"300 K": [0.011, 0.11, 1.1, 9.8], "600 K": [0.0086, 0.086, 0.85, 7.7], "900 K": [0.007, 0.07, 0.69, 6.3]}, "conductivity_over_relaxation_time_by_axis_1e18_per_ohm_m_s": {"a": {"300 K": [0.015, 0.15, 1.5, 14], "600 K": [0.012, 0.12, 1.2, 11], "900 K": [0.0098, 0.098, 0.97, 8.9]}, "c": {"300 K": [0.003, 0.03, 0.29, 1.9], "600 K": [0.0018, 0.018, 0.17, 1.4], "900 K": [0.0013, 0.013, 0.13, 1.1]}}, "fermi_level_below_the_valence_band_top_eV": {"300 K": [-0.15, -0.09, -0.03, 0.06], "600 K": [-0.35, -0.23, -0.11, 0.03], "900 K": [-0.57, -0.39, -0.21, -0.01]}, "conductivity_mass_in_electron_masses": {"300 K": [2.5, 2.5, 2.6, 2.9], "600 K": [3.3, 3.3, 3.3, 3.7], "900 K": [4.0, 4.0, 4.1, 4.5]}, "seebeck_mass_in_electron_masses": {"300 K": [4.8, 4.8, 4.8, 4.2], "600 K": [3.7, 3.7, 3.6, 3.2], "900 K": [2.9, 2.9, 2.9, 2.6]}, "highest_power_factor_over_relaxation_time_1e10_W_per_m_K2_s": {"300 K": 15, "600 K": 19, "900 K": 20}, "doping_at_that_power_factor_per_cm3": {"300 K": 5e+20, "600 K": 7e+20, "900 K": 8e+20}, "seebeck_coefficient_at_that_power_factor_microvolt_per_K": {"300 K": 171, "600 K": 189, "900 K": 196}, "gap_of_these_bands_eV": 3.35}, "ground_state": {"method": "r²SCAN", "program": "dft", "energy_above_hull_meV_per_atom": 99, "magnetic_order": "none"}, "notes_on_the_results": {"notes": ["The bands have a gap of 3.35 eV, against a gap of 3.36 eV without spin–orbit coupling.", "Within 0.3 eV of their top, the valence bands have maxima at M (3 valleys). Valleys with a barrier of under 15 meV between them count as one. Where two bands cross, the interpolation can make the crossing look like a valley.", "The sums count the calculated bands' states within 1.2 eV of the band edges, with BoltzTraP2's limit on the Fermi function's argument (fd._FD_XMAX) set to 60. For the second set, our script finds the mean squared velocity at each energy in bins of 0.005 meV, on up to eight randomly shifted k-meshes.", "BoltzTraP2 interpolated the bands from 153 k-points that symmetry leaves distinct, and misses further points near the edges by about 1 meV. The crystal's lattice planes lie up to 9.6 Å apart, so each k-point near a band edge was put on a line of 16 across the zone, at right angles to those planes. As a check, the sums were repeated with lines of half as many, and with a Fourier series that is smoother from one line to the next, each time with other random shifts. That changes the given tables of Seebeck coefficients and conductivities by 1% or less, with a coefficient's size taken as at least 86 μV/K and at most 500."]}, "run_times": {"this_property": ["r²SCAN+SOC single point with band energies, 3 runs (14 atoms, 75 k-points): from 4 s (bands at 9 k-points) to 30 s (bands at 72 k-points) on 16 vCPUs, summing to 49 s.", "r²SCAN+SOC single point with band energies (14 atoms, 75 k-points, bands at 90 k-points): 3.4 min on 4 vCPUs (Intel Xeon).", "BoltzTraP2, band interpolation and Boltzmann transport, 3 runs (14 atoms, 10 bands): from 14 s (153 irreducible k-points) to 17 s (93 irreducible k-points) on 4 vCPUs (AMD EPYC), summing to 46 s.", "BoltzTraP2, band interpolation and search for valleys (14 atoms, 10 bands, 69 irreducible k-points): 2 s on 4 vCPUs (Intel Xeon).", "Together these used 30 vCPU-minutes."]}}